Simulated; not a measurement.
{"formula": "MgS", "space_group": "F-43m", "property": "point defect", "of": {"defect": "interstitial S"}, "method": {"name": "r²SCAN supercell at one k-point, searched from several starting structures in PBEsol, corrected for its size, and set against HSE06's band edges", "program": "VASP 6.6.1, with our DFT code for the band edges and the permittivity, and pydefect 0.10.1 for the correction", "known_error": "This sort of defect wasn't checked systematically, but donors' levels deeper than 0.1 eV were 0.4 eV from measured ones on average, and anion vacancies' 0.6 eV; formation energies were 0.5 eV off for Schottky and Frenkel pairs, nearly all in halides, and a like calculation of neutral oxygen vacancies was 0.8 eV off."}, "notes": ["Aligned by the mean electrostatic potential, HSE06's valence-band top lies 0.44 eV below r²SCAN's, and its conduction-band bottom 0.04 eV below r²SCAN's, whose gap is 4.13 eV with the supercell's settings. Unless it is said below, a deep level stays put while those edges move, so its depth changes by that edge's shift.", "The remaining notes are on the crystal's structure and ground state.", "The gap in r²SCAN is typically 20 to 30% too narrow, by our tests."], "caution": "Some of these results are doubtful; see the notes after them.", "values": {"host_band_gap_eV": 4.53, "stable_charges": [2, 1, 0, -2], "transition_levels": [{"charges": "+2/+1", "above_valence_band_eV": 0.85, "below_conduction_band_eV": 3.67}, {"charges": "+1/0", "above_valence_band_eV": 0.87, "below_conduction_band_eV": 3.65}, {"charges": "0/-2", "above_valence_band_eV": 3.87, "below_conduction_band_eV": 0.66}], "formation_energy_with_fermi_level_at_valence_band_top_eV": {"+3": 0.13, "+2": -0.17, "+1": 0.69, "0": 1.56, "-1": 5.84, "-2": 9.3}, "formation_energy_with_fermi_level_in_mid_gap_eV": 1.56, "growth_for_these_energies": {"favours_the_defect": "most", "chemical_potentials_from_elements_at_0_K_eV": {"S": -0.05}, "in_equilibrium_with": ["solid MgS₂ (structure by analogy)"]}, "opposite_growth": {"chemical_potentials_from_elements_at_0_K_eV": {"S": -3.29}, "in_equilibrium_with": ["elemental Mg"], "adds_to_formation_energy_eV": 3.24}, "unpaired_electrons": {"+2": 0, "+1": 1, "0": 0, "-2": 0}, "capture_of_a_carrier": {"charge_before": -2, "captures": "hole", "zero_phonon_line_eV": 3.46, "relaxation_energy_eV": 0.82, "mean_phonon_energy_meV": 34, "huang_rhys_factor": 24.4, "classical_barrier_to_nonradiative_capture_eV": 2.12, "emission_peak_if_radiative_eV": 2.64, "emission_width_at_300_K_eV": 0.52}}, "structure": {"cell": {"a": 5.663}, "sites": [["Mg", "4a", 0, 0, 0], ["S", "4c", 0.25, 0.25, 0.25]], "relaxed_in": "r²SCAN", "starting_structure": "a calculated one from the Open Quantum Materials Database"}, "ground_state": {"method": "r²SCAN", "program": "our DFT code", "energy_above_hull_meV_per_atom": 31, "magnetic_order": "none"}, "notes_on_the_results": {"notes": ["Charges from +4 to −2 were calculated, in a supercell of 54 atoms whose images lie 12.0 Å apart. There, at one mean-value k-point, away from Γ, VASP relaxed 29 defect structures with PBEsol, and then, with r²SCAN, the best at each charge that the defect held. A relaxation stops, often at its first step in the second functional, once it is predicted to gain under 4 meV more in the first or 8 meV in the second, and that gain is counted. One that runs out of steps may have up to 50 meV left. The size correction (after Kumagai and Oba) uses a static permittivity of 6.2.", "The level (0/−2) takes more than one electron at once (negative U), and there the charge −1 lies 0.41 eV higher.", "At a charge of −2, it has 4 Mg at 2.32 Å. At a charge of 0, it has 1 S at 2.12 Å and 3 Mg at 2.35 to 2.55 Å, and one S atom has moved 1.1 Å away from it. At a charge of +1, with one unpaired electron and 67% of the atoms' spin on two S, it has 1 S at 2.04 Å and 1 Mg at 2.46 Å, and one S atom has moved 1.1 Å away from it. At a charge of +2, it has 2 S at 2.13 Å, and one Mg atom has moved 2.2 Å away from it.", "From its element at 0 K, whatever else that would form, it costs 0.05 eV less.", "At a charge of −2 the defect can capture a hole from the valence-band top, which frees 3.46 eV. The atoms then move, by 3.7 amu^½ Å in mass-weighted distance, and give 0.82 eV to phonons, so the emission peaks at 2.64 eV. Of that relaxation, 0.21 eV is the correction for the cell's size, mostly for the ions' polarisation beyond it. The motion and its forces are only those within the cell. By the forces that set off that motion, the phonons' mean energy is 34 meV, and so the Huang–Rhys factor is 24. That makes the band 0.39 eV wide at half its height in the cold, and 0.52 eV at 300 K. The two states' parabolas cross 2.1 eV up, which is the classical barrier to capture without light. Any error in HSE06's gap passes into these energies. This capture is at the level (−1/−2), 3.46 eV above the valence-band top and 1.07 eV below the conduction-band bottom. That isn't among the levels above, since the state at a charge of −1 misses being stable by 0.41 eV where it comes nearest. In that state, with one unpaired electron and 54% of the atoms' spin on one S, it has 4 Mg at 2.40 Å and 2 S at 2.84 Å. Stiff modes rule the phonons' mean energy, so the Huang–Rhys factor is a lower bound. The hole is taken from its band's edge, though by this method it first traps itself in this crystal, by 0.23 eV, which would lower the zero-phonon line by as much. In our tests in GaN, this method's emission peaks were 0.15 to 0.9 eV too low.", "With the Fermi level at the valence-band top, the formation energy is 1.81 eV at a charge of +4. By these runs that charge is never stable, and in a larger cell the defect may not keep it.", "With the Fermi level less than 0.08 eV above the valence-band top its energy is below zero, so it would form until it had pushed the Fermi level back.", "The size correction reaches 2.8 eV, so the energy at a charge of +3 is less sure. The charge +1 is stable by only 0.01 eV, which is within this method's error, so it may not be stable at all. Each charge's spin was chosen at a k-point that splits degenerate levels, and in PBEsol unless another came close there, so a higher one may be the true one. At a charge of +2 it has pushed one Mg so far that it may have taken that atom's site, and left that atom as the interstitial. The two may then cost less apart. Only the nearest neighbours are listed, so longer bonds may be left out. HSE06 often makes so wide a gap too narrow, by a few tenths of an eV or, in the widest, by over 2 eV, so levels may lie further from one edge or both than is given, and one just inside the true gap may be missed. The edges' error also passes into the formation energies of charged states, and of those with a shallow or localised carrier.", "The remaining notes are on the crystal's structure and ground state.", "The crystal lies 31 meV per atom above another structure of this formula, a measured one (COD 9008672) in space group Fm-3m."]}, "run_times": {"this_property": ["Our DFT code, r²SCAN single point (2 atoms, 6×6×6 k-mesh): 3 s on 4 vCPUs (Intel Xeon Platinum 8488C).", "Our DFT code, HSE06 single point with band energies (2 atoms, 5×5×5 k-mesh, bands at 2 k-points): 6 s on 16 vCPUs (AMD EPYC).", "Our DFT code, r²SCAN single point with band energies (2 atoms, 7×7×7 k-mesh, bands at 4 k-points): 3 s on 4 vCPUs (AMD EPYC 9R45).", "Our DFT code, r²SCAN DFPT Γ-point phonons, permittivity and Born charges with their ground state (2 atoms, 6×6×6 k-mesh, further k-points of its own for the field's response): 6 s on 4 vCPUs (Intel Xeon 6975P-C).", "pydefect, finite-size charge corrections, 31 runs: 2 to 3 s each on 4 vCPUs (AMD EPYC), summing to 63 s.", "Its runs, timed or not, include those on the perfect crystal, and any on an element, but not those behind its hull of competing phases."]}}